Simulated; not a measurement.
{"material": "amorphous SiO₂/largely crystalline HfO₂ with an oxide layer of Li, at 10.9×10¹⁴ cations/cm²", "family": "thinner and thicker dipole layers between amorphous silica and largely crystalline hafnia", "design": {"dopant": "Li", "codopant": null, "share": 50, "cations": 12}, "added_cations_1e14_per_cm2": {"Li": 10.88}, "method": "Learned potentials made this structure. NEP89 quenched the two films, and PET-MAD relaxed them, and then, with every mass set to 25 u, melted the middle of the stack at 5000 K, held it at 3200 K for 4.5 ps, cooled it to 1400 K in 9 ps and then to 100 K, and relaxed it. r²SCAN at 500 eV (PAW, Γ point, dipole correction) then relaxed it for up to 12 steps, towards 0.12 eV/Å. Atoms tagged 0 stayed where the potentials put them, and those tagged 2 moved as one body. The undoped stacks' and crystalline oxides' values were calculated beforehand in the DFT code, with the same PAW files. A threshold shift is the vacuum step of a blank, which is the same stack with a layer of HfO₂, less this stack's. The blank's layer has as many cations as this one. What HSE06 adds to the blank is taken from a blank with eight. No cell was tested for whether bonds still join the silica to the hafnia.", "check_against_measurements": "At this dose the method failed its check. With La, Al and Y, mean shifts from the blank were 0.37 V off, where predicting no shift gives 0.29, though the three came out in the measured order. From the stack with no layer, which wasn't the check's zero, they were 0.20 V off. The measured values were interpolated or scaled from other doses, and the other elements and quantities are unchecked at this one. No measured shift was compared for Li.", "limits": "There is no silicon channel, gate metal or fixed charge, and the layer was put at the interface by hand. The potentials have no explicit long-range electrostatics. PET-MAD's energies favour large dipoles more than r²SCAN's do, so it probably exaggerates differences between layers. The slab's free faces can set its gap. The melt's height is fixed by an assumed volume for each oxide, which the added thickness mostly repeats.", "note": "This is one small glass. Its step scatters from glass to glass by 0.6 to 1.2 V, depending on the layer, so only the mean of many is a prediction. A state's shares are as the DFT code divides it among the atoms, and another division would give other shares.", "zero_of_the_shifts": "The blank only adds HfO₂ to HfO₂, which should shift nothing, yet its vacuum step lies 0.41 ± 0.05 V from that of the stack with no layer, for an unknown cause. So the zero of these shifts is unsure by about that much, and those from the blank were mostly more negative than the measured ones.", "threshold_shift_of_all_cells_V": {"mean": -1.073, "standard_error": 0.085, "cells": 125, "mean_from_the_stack_with_no_layer": -0.671}, "r2SCAN": {"vacuum_step_hafnia_less_silica_eV": -1.026, "slab_gap_eV": 4.335, "highest_filled_state_shares": {"O": 0.94, "Si": 0.03, "Hf": 0.0, "Li": 0.02}, "lowest_empty_state_shares": {"O": 0.4, "Si": 0.0, "Hf": 0.59, "Li": 0.01}, "threshold_shift_V": -0.717, "largest_force_left_eV_per_angstrom": 0.094, "dopants": {"Li": {"effective_coordination_number": 3.27, "oxygen_bond_angstrom": 1.963, "share_of_its_oxygens_on_Si": 0.54, "share_of_its_oxygens_on_Hf": 0.73}}, "Si_O_Si_bridges": 41, "oxygens_on_one_Si": 15, "O_O_bonds": 0}, "structure_from_the_learned_potentials": {"cell_angstrom": [10.5, 10.5, 28.0], "elements": "O O O O Si O O Si Si Si O O Si O O O O Si Si O O O O O Si Si O Si O O O O O Si Si Si O Si Si Si Si O O O O O O Si O O O O O O O O O O Si Si Si O O Si O O Si O O O Si O O O O O Hf O O Hf O O O O Hf O O O O O O O Hf O Hf O Hf O O Hf O O Hf Hf Hf Hf O Hf Hf O O Hf O O Hf O O O O O O Hf Hf O Hf O O O O O Hf Hf Hf O O Hf O Hf O O Hf O O O O Li Li Li O O O Li Li Li O Li Li Li Li O Li Li", "tags": "101101000001100010010001011001010111111110001101100101011110111010010001211112222122122111112211122211121112211212122121211121121212222212211222111111111111111111", "positions_angstrom": [[1.924, 7.897, 9.902], [8.428, 9.501, 7.576], [1.212, 2.752, 9.768], [2.651, 5.581, 10.754], [6.46, 1.243, 6.099], [9.194, 7.23, 14.422], [7.334, 5.438, 5.816], [0.918, 10.482, 6.613], [5.293, 10.36, 8.344], [8.407, 6.592, 6.274], [3.147, 2.494, 6.182], [4.926, 3.824, 12.203], [8.702, 9.287, 10.721], [2.041, 4.934, 6.152], [6.105, 4.55, 8.066], [6.341, 0.931, 7.692], [5.004, 10.416, 9.879], [0.314, 2.493, 8.426], [7.405, 8.448, 8.271], [0.334, 10.116, 12.404], [0.814, 1.424, 7.336], [8.409, 8.034, 5.444], [5.873, 8.886, 7.882], [4.99, 5.256, 10.235], [0.693, 5.272, 7.02], [7.068, 3.649, 15.197], [5.647, 1.309, 12.209], [3.574, 0.929, 6.227], [9.287, 2.164, 8.819], [4.907, 2.67, 9.871], [3.861, 0.274, 7.703], [3.02, 9.863, 12.57], [2.281, 0.068, 5.715], [1.086, 9.169, 9.414], [5.356, 7.65, 13.545], [1.779, 4.4, 13.724], [7.955, 4.84, 14.438], [1.448, 6.322, 9.913], [8.606, 1.909, 10.338], [7.928, 6.41, 14.965], [1.762, 0.072, 11.866], [7.872, 6.982, 7.766], [10.147, 10.115, 5.665], [5.003, 0.852, 5.429], [5.848, 9.111, 13.037], [10.061, 9.025, 9.898], [0.218, 3.897, 7.685], [5.729, 2.656, 11.32], [0.917, 4.012, 12.35], [9.927, 5.966, 6.249], [1.153, 6.205, 8.248], [6.512, 7.03, 14.541], [7.592, 0.254, 5.439], [1.807, 10.422, 10.194], [3.555, 4.084, 8.193], [7.3, 2.802, 10.769], [3.086, 5.253, 13.213], [4.971, 6.644, 12.326], [0.833, 2.722, 11.368], [6.264, 4.364, 6.434], [4.092, 5.368, 11.698], [8.258, 0.344, 10.588], [0.005, 6.068, 10.578], [4.898, 4.13, 9.106], [9.762, 2.312, 11.426], [6.743, 2.852, 5.984], [3.355, 4.049, 6.567], [0.479, 6.334, 17.157], [0.94, 9.397, 7.817], [4.732, 4.597, 5.879], [8.635, 9.6, 5.966], [7.634, 8.366, 9.864], [4.623, 9.523, 20.756], [4.075, 7.818, 14.53], [2.434, 3.186, 14.53], [8.248, 6.165, 16.571], [10.012, 4.504, 16.439], [7.392, 0.777, 22.515], [2.094, 9.521, 20.549], [0.852, 2.523, 22.138], [7.391, 7.779, 22.527], [4.677, 0.511, 14.921], [7.391, 4.272, 22.521], [4.948, 4.277, 22.564], [2.772, 9.46, 14.603], [4.948, 7.771, 22.566], [4.627, 2.525, 20.75], [8.65, 7.65, 18.994], [6.18, 7.695, 18.122], [8.686, 4.352, 18.873], [3.249, 4.276, 18.941], [1.086, 8.462, 14.536], [6.097, 2.524, 22.144], [9.87, 9.523, 20.758], [4.622, 0.633, 16.974], [3.505, 5.74, 16.838], [7.45, 2.748, 18.462], [4.95, 0.776, 22.566], [7.343, 6.032, 20.566], [6.095, 9.523, 22.147], [1.6, 0.533, 14.85], [2.813, 7.743, 18.742], [6.376, 0.414, 13.865], [0.846, 6.024, 22.14], [1.495, 2.051, 16.014], [2.156, 9.754, 18.41], [8.35, 10.476, 14.232], [3.508, 7.774, 21.035], [6.091, 6.024, 22.147], [1.005, 3.82, 17.489], [10.204, 2.732, 15.466], [8.756, 7.775, 21.049], [1.048, 0.752, 17.696], [7.341, 9.525, 20.562], [7.316, 6.153, 18.476], [4.626, 6.026, 20.747], [10.204, 4.277, 22.568], [8.335, 0.899, 18.8], [2.145, 7.777, 22.513], [3.232, 9.521, 16.704], [9.872, 6.027, 20.754], [2.086, 5.872, 18.27], [7.577, 9.377, 18.263], [3.593, 0.472, 18.87], [3.512, 4.275, 21.032], [3.346, 2.346, 16.866], [6.283, 10.149, 16.99], [2.098, 2.526, 20.549], [5.698, 2.199, 17.716], [2.145, 4.271, 22.506], [4.501, 3.969, 17.339], [3.513, 0.774, 21.032], [8.759, 4.276, 21.047], [10.205, 0.775, 22.567], [9.874, 2.527, 20.754], [0.85, 9.521, 22.139], [9.076, 9.334, 17.055], [8.762, 0.775, 21.044], [2.145, 0.772, 22.503], [6.079, 4.551, 18.435], [9.739, 9.132, 13.784], [2.095, 6.03, 20.554], [10.202, 7.772, 22.571], [7.347, 2.53, 20.56], [1.907, 1.694, 11.988], [4.79, 9.905, 11.579], [9.732, 0.458, 17.502], [3.759, 6.003, 14.967], [8.718, 8.595, 12.148], [7.115, 2.316, 14.313], [7.983, 3.41, 16.554], [9.01, 1.768, 14.38], [4.416, 7.723, 17.37], [8.998, 6.625, 9.681], [5.528, 4.093, 15.483], [3.466, 1.057, 9.643], [4.298, 3.171, 13.982], [0.593, 6.901, 15.26], [1.964, 2.681, 18.73], [0.676, 5.158, 14.662], [9.634, 7.618, 17.371], [10.172, 5.542, 12.297]]}, "structure_after_r2SCAN": {"cell_angstrom": [10.5, 10.5, 28.0], "elements": "O O O O Si O O Si Si Si O O Si O O O O Si Si O O O O O Si Si O Si O O O O O Si Si Si O Si Si Si Si O O O O O O Si O O O O O O O O O O Si Si Si O O Si O O Si O O O Si O O O O O Hf O O Hf O O O O Hf O O O O O O O Hf O Hf O Hf O O Hf O O Hf Hf Hf Hf O Hf Hf O O Hf O O Hf O O O O O O Hf Hf O Hf O O O O O Hf Hf Hf O O Hf O Hf O O Hf O O O O Li Li Li O O O Li Li Li O Li Li Li Li O Li Li", "tags": "101101000001100010010001011001010111111110001101100101011110111010010001211112222122122111112211122211121112211212122121211121121212222212211222111111111111111111", "positions_angstrom": [[1.937, 7.907, 9.886], [8.428, 9.501, 7.576], [1.252, 2.725, 9.732], [2.723, 5.602, 10.692], [6.46, 1.243, 6.099], [9.517, 7.069, 14.052], [7.334, 5.438, 5.816], [0.918, 10.482, 6.613], [5.293, 10.36, 8.344], [8.407, 6.592, 6.274], [3.147, 2.494, 6.182], [4.963, 3.812, 12.149], [8.712, 9.304, 10.738], [2.041, 4.934, 6.152], [6.105, 4.55, 8.066], [6.341, 0.931, 7.692], [5.004, 10.43, 9.868], [0.314, 2.493, 8.426], [7.405, 8.448, 8.271], [0.468, 10.02, 12.421], [0.814, 1.424, 7.336], [8.409, 8.034, 5.444], [5.873, 8.886, 7.882], [5.044, 5.27, 10.204], [0.693, 5.272, 7.02], [7.268, 3.662, 14.792], [5.7, 1.294, 12.102], [3.574, 0.929, 6.227], [9.287, 2.164, 8.819], [4.927, 2.669, 9.839], [3.861, 0.274, 7.703], [3.138, 9.798, 12.416], [2.281, 0.068, 5.715], [1.087, 9.167, 9.404], [5.585, 7.654, 13.438], [1.919, 4.349, 13.593], [8.089, 4.851, 14.002], [1.482, 6.328, 9.908], [8.631, 1.916, 10.333], [8.217, 6.347, 14.643], [1.841, 0.033, 11.811], [7.872, 6.982, 7.766], [10.147, 10.115, 5.665], [5.003, 0.852, 5.429], [5.973, 9.135, 12.922], [10.069, 9.039, 9.909], [0.218, 3.897, 7.685], [5.78, 2.663, 11.266], [1.023, 3.994, 12.248], [9.927, 5.966, 6.249], [1.153, 6.205, 8.248], [6.834, 7.114, 14.363], [7.592, 0.254, 5.439], [1.817, 10.431, 10.144], [3.555, 4.084, 8.193], [7.344, 2.839, 10.72], [3.142, 5.317, 13.109], [5.124, 6.606, 12.29], [0.888, 2.684, 11.325], [6.264, 4.364, 6.434], [4.165, 5.374, 11.652], [8.255, 0.361, 10.593], [0.058, 6.09, 10.614], [4.898, 4.13, 9.106], [9.819, 2.273, 11.409], [6.743, 2.852, 5.984], [3.355, 4.049, 6.567], [0.763, 6.266, 16.966], [0.94, 9.397, 7.817], [4.732, 4.597, 5.879], [8.635, 9.6, 5.966], [7.655, 8.377, 9.866], [5.026, 9.481, 20.384], [4.352, 7.769, 14.492], [2.622, 3.112, 14.314], [8.564, 6.087, 16.235], [10.275, 4.402, 16.453], [7.795, 0.734, 22.144], [2.497, 9.479, 20.178], [1.255, 2.481, 21.766], [7.795, 7.737, 22.155], [4.932, 0.777, 14.687], [7.795, 4.23, 22.15], [5.352, 4.235, 22.192], [2.936, 9.346, 14.414], [5.352, 7.729, 22.195], [5.03, 2.483, 20.379], [9.01, 7.67, 18.587], [6.533, 7.705, 17.697], [9.145, 4.285, 18.405], [3.673, 4.253, 18.626], [1.274, 8.389, 14.524], [6.5, 2.482, 21.772], [10.274, 9.48, 20.387], [4.955, 0.622, 16.686], [3.837, 5.669, 16.514], [7.809, 2.685, 18.068], [5.353, 0.734, 22.195], [7.746, 5.99, 20.195], [6.499, 9.481, 21.776], [1.881, 0.48, 14.669], [3.186, 7.688, 18.392], [6.62, 0.427, 13.693], [1.25, 5.982, 21.768], [1.796, 1.996, 15.843], [2.528, 9.678, 18.096], [8.568, 10.569, 14.126], [3.912, 7.731, 20.664], [6.494, 5.982, 21.776], [1.421, 3.802, 17.319], [10.402, 2.52, 15.594], [9.159, 7.733, 20.677], [1.341, 0.591, 17.413], [7.745, 9.483, 20.191], [7.633, 6.174, 18.108], [5.029, 5.983, 20.376], [10.607, 4.235, 22.197], [8.688, 0.817, 18.334], [2.548, 7.735, 22.142], [3.616, 9.505, 16.408], [10.275, 5.985, 20.383], [2.446, 5.802, 17.951], [7.961, 9.361, 17.741], [3.943, 0.443, 18.548], [3.915, 4.233, 20.66], [3.66, 2.325, 16.659], [6.647, 10.152, 16.493], [2.502, 2.484, 20.178], [6.036, 2.15, 17.459], [2.548, 4.228, 22.135], [4.876, 3.935, 17.034], [3.917, 0.732, 20.661], [9.163, 4.234, 20.675], [10.608, 0.733, 22.195], [10.278, 2.485, 20.383], [1.254, 9.479, 21.768], [9.37, 9.22, 16.382], [9.165, 0.733, 20.672], [2.548, 0.729, 22.132], [6.479, 4.523, 18.112], [9.872, 9.112, 13.834], [2.499, 5.988, 20.182], [10.606, 7.73, 22.199], [7.75, 2.487, 20.189], [1.96, 1.652, 11.948], [4.872, 9.93, 11.543], [10.052, 0.487, 16.864], [4.112, 5.853, 14.677], [8.738, 8.68, 12.187], [7.371, 2.352, 13.898], [8.148, 3.409, 16.16], [9.241, 1.822, 14.208], [4.723, 7.671, 16.776], [9.038, 6.657, 9.748], [5.736, 4.069, 15.138], [3.483, 1.081, 9.632], [4.452, 2.718, 13.831], [0.836, 6.742, 15.051], [2.524, 2.671, 18.396], [0.801, 4.991, 14.579], [10.011, 7.596, 17.014], [10.228, 5.693, 12.406]]}, "run_times": ["melt and quench of 2 cells with the learned potential PET-MAD, 64 runs (162 atoms): 2,382 to 5,534 s each on 4 vCPUs (AMD EPYC, Intel Xeon).", "r²SCAN relaxation, 125 runs (162 atoms): 84 to 815 s each on 16 vCPUs (AMD EPYC, Intel Xeon).", "HSE06 single point, 4 runs (162 atoms): 413 to 590 s each on 16 vCPUs (AMD EPYC)."]}